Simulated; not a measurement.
{"formula": "LaYRu2Si4", "space_group": "Pm", "property": "Bader charges", "method": {"name": "r²SCAN, with Bader's analysis of the density", "program": "our DFT code", "known_error": "In our tests on over 100 crystals, our DFT code's and VASP's mean charges of an element differed by 0.01 e in the median, and by about 0.3 e at most, in perchlorates, where our DFT code's match a calculation with all the electrons."}, "notes": ["Sites are numbered by element in the order of the structure's list, and are given only where an element's atoms differ by 0.05 e or more.", "A Bader charge is not an oxidation state: in a salt it's usually smaller, and in an alloy it also counts how the atoms share the space.", "Our own script averages the atoms' charges, and gives any maximum of the density on a bond between two like atoms of a non-metal or metalloid to those atoms.", "Electrons between the atoms, as in an electride, count as an atom's unless the density has a maximum there."], "structure": {"cell": {"a": 4.469, "b": 4.078, "c": 8.266, "beta": 102.38}, "sites": [["La", "1a", 0, 0, 0], ["Y", "1b", 0.1801, 0.5, 0.4044], ["Ru", "1a", 0.7053, 0, 0.5833], ["Ru", "1b", 0.4697, 0.5, 0.8085], ["Si", "1a", 0.2561, 0, 0.6879], ["Si", "1a", 0.6256, 0, 0.2927], ["Si", "1b", 0.5528, 0.5, 0.1102], ["Si", "1b", 0.9198, 0.5, 0.7013]], "relaxed_in": "r²SCAN", "starting_structure": "a calculated one from the Open Quantum Materials Database"}, "values": {"mean_charges_e": {"La": 1.46, "Y": 1.7, "Ru": -1.29, "Si": -0.14}, "charges_of_unlike_sites_e": {"Ru1": -1.37, "Ru2": -1.21, "Si1": 0.41, "Si2": -0.67, "Si3": -0.73, "Si4": 0.42}, "mean_basin_volumes_Å3": {"La": 21.0, "Y": 15.8, "Ru": 20.5, "Si": 17.3}}, "ground_state": {"method": "r²SCAN", "program": "our DFT code", "energy_above_hull_meV_per_atom": 3, "magnetic_order": "none"}, "run_times": {"this_property": ["Our DFT code, r²SCAN single point with Bader charges (8 atoms, 600 k-points): 16 s on 16 vCPUs (AMD EPYC)."]}}